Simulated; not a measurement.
{"formula": "BaInSn4", "space_group": "Immm", "property": "electric field gradients and quadrupole couplings", "method": {"name": "r²SCAN", "program": "dft", "known_error": "In our tests on 74 crystals, 83 quadrupole couplings of various elements lay typically 10% from the measured ones, and within 25% four times in five, though small ones can be far off."}, "notes": ["The gradients are for atoms at rest. Vzz is the tensor's principal value of largest size. A coupling is the size of eQVzz/h, for the isotope's tabulated quadrupole moment Q (Stone, IAEA, INDC(NDS)-0833, 2021).", "Spin–orbit coupling is left out, which can move the gradients at and beside In and Sn. In our tests it moved some heavy elements' by next to nothing, and Bi's in Bi₂Se₃ by over half.", "The remaining notes are on the crystal's structure and ground state.", "r²SCAN puts grey tin, the reference for Sn, about 0.1 eV per atom too far below white tin, the metal (against the real difference in Mehl et al., arXiv:2010.07168). So a metal's formation energy can be about 0.1 eV too high for each Sn atom, as our fit to measured intermetallics also finds, with a wide scatter. That changes its energy above the hull only where elemental Sn is a competing phase."], "caution": "Some of these results are doubtful; see the notes after them.", "values": {"sites": {"Ba": {"Vzz_1e21_V_per_m2": 2.71, "asymmetry": 0.61, "isotope": "137Ba", "quadrupole_coupling_size_MHz": 15.5, "highest_NQR_line_MHz": 8.21}, "In": {"Vzz_1e21_V_per_m2": 5.2, "asymmetry": 0.99, "isotope": "115In", "quadrupole_coupling_size_MHz": 97.0, "highest_NQR_line_MHz": 14.8}, "Sn": {"Vzz_1e21_V_per_m2": 9.36, "asymmetry": 0.83}}}, "structure": {"cell": {"a": 4.552, "b": 7.422, "c": 11.025}, "sites": [["Ba", "2a", 0, 0, 0], ["In", "2d", 0.5, 0, 0.5], ["Sn", "8l", 0, 0.1983, 0.3298]], "relaxed_in": "r²SCAN", "starting_structure": "a calculated one from the Alexandria database"}, "ground_state": {"method": "r²SCAN", "program": "dft", "energy_above_hull_meV_per_atom": 45, "magnetic_order": "none"}, "notes_on_the_results": {"notes": ["By Löwdin's projections, In's p orbital along the axis of Vzz holds 0.47 electrons, and the two across it 0.57 each on average. These counts move charge from anions to cations, so they compare only between sites with like neighbours, and to about 0.03 electron. In our tests an imbalance of under 0.2 electron followed the gradient poorly.", "At Ba and Sn, a coarser mesh of k-points may change the gradient by up to a quarter, or by 0.04 × 10²¹ V/m² where it is small.", "Where the asymmetry is near 1, Vzz's sign and axis say little."]}, "run_times": {"this_property": ["r²SCAN single point with electric field gradients, 2 runs (6 atoms): 10 s (1,080 k-points) and 18 s (2,304 k-points) on 16 vCPUs (AMD EPYC).", "r²SCAN single point (6 atoms, 540 k-points): 23 s on 4 vCPUs (AMD EPYC).", "Together these used 9.0 vCPU-minutes."]}}